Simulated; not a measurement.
{"formula": "Zr2Ni7", "space_group": "C2/m", "property": "core-level shift in X-ray photoemission", "of": {"line": "Ni 2p", "reference": "NiAl, in space group 221"}, "method": {"name": "r²SCAN without spin–orbit coupling, with a core electron lifted to the Fermi level on one atom in a supercell of 45 atoms, and the valence electrons relaxed (ΔSCF). Our own script subtracts the reference crystal's result", "program": "VASP 6.6.1", "known_error": "In our tests on 43 lines of metals it missed the measured shifts by 0.3 eV on average, and Pd's and Pt's in intermetallics were about 0.6 too high."}, "notes": ["The sites of Ni are numbered as the structure lists them, and a value without a site is the mean over its atoms.", "A positive shift is a higher binding energy than the reference's. The initial-state part is from the level's depth in the ground state, and the screening part is positive where the hole is screened less well than in the reference. Satellites, vibrations and surfaces are left out.", "The level's depth is from the crystal's own cell, and the screening part from two runs of the supercell with the same settings, with the hole and without. There the hole's atom is a species of its own, and the others may have softer PAW files.", "The reference was calculated at its measured structure."], "structure": {"cell": {"a": 4.648, "b": 8.157, "c": 6.241, "beta": 106.03}, "sites": [["Zr", "4i", 0.3917, 0, 0.7277], ["Ni", "2a", 0, 0, 0], ["Ni", "4e", 0.25, 0.25, 0], ["Ni", "8j", 0.1269, 0.1663, 0.3434]], "relaxed_in": "r²SCAN", "starting_structure": "a calculated one from the Materials Project"}, "values": {"binding_energy_from_the_fermi_level_eV": 852.31, "binding_energy_shift_eV": -0.49, "initial_state_part_eV": -0.19, "screening_part_eV": -0.31, "binding_energy_from_the_fermi_level_by_site_eV": {"Ni1": 852.49, "Ni2": 852.41, "Ni3": 852.21}, "binding_energy_shift_by_site_eV": {"Ni1": -0.31, "Ni2": -0.39, "Ni3": -0.59}, "initial_state_part_by_site_eV": {"Ni1": 0.01, "Ni2": -0.04, "Ni3": -0.31}, "screening_part_by_site_eV": {"Ni1": -0.32, "Ni2": -0.35, "Ni3": -0.28}, "counted_from": "the Fermi level", "reference_counted_from": "the Fermi level"}, "ground_state": {"method": "r²SCAN", "program": "our DFT code", "energy_above_hull_meV_per_atom": 0, "magnetic_order": "none"}, "run_times": {"this_property": ["VASP, r²SCAN ground state with its core levels, 2 runs: 33 s (2 atoms, 8,788 k-points) and 8.7 min (9 atoms, 756 k-points) on 16 vCPUs.", "VASP, r²SCAN ΔSCF core-level binding energy from a ground state and a core-hole run, 4 runs: from 3.7 min (32 atoms, 4×4×4 k-mesh) to 39 min (45 atoms, 48 k-points) on 16 vCPUs (AMD EPYC), summing to 95 min.", "Together these used 28 vCPU-hours.", "Its runs, timed or not, include those on its reference."]}}